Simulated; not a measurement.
{"formula": "Bi3InS6", "space_group": "R3m", "property": "point defect", "of": {"defect": "S vacancy", "site": ["S", "3a", 0, 0, 0.41]}, "method": {"name": "HSE06 supercell at one k-point, with the atoms held where r²SCAN+rVV10 left them after a search in PBEsol, and corrected for its size", "program": "VASP 6.6.1, with our DFT code for the band gap and the permittivities, and pydefect 0.10.1 for the correction", "known_error": "Seven anion vacancies' levels were 0.5 eV from measured ones on average."}, "notes": ["The remaining notes are on the crystal's structure and ground state.", "The ground state's two gaps alone don't show whether spin–orbit coupling has inverted the bands.", "Without spin–orbit coupling, the gap in r²SCAN+rVV10 of a compound of Pb, Bi or Po can be far wider than the real one, as it is in PbTe and Bi₂Te₃.", "With spin–orbit coupling a gap in r²SCAN+rVV10 is usually too narrow, unless the bands are inverted, so it needn't be nearer the real one than the gap without."], "caution": "Some of these results are doubtful; see the notes after them.", "values": {"host_band_gap_eV": 1.46, "stable_charges": null, "transition_levels": [{"charges": "+2/0", "above_valence_band_eV": null, "below_conduction_band_eV": null}]}, "structure": {"cell": {"a": 3.96, "c": 55.661}, "sites": [["Bi", "3a", 0, 0, 0], ["Bi", "3a", 0, 0, 0.1031], ["Bi", "3a", 0, 0, 0.5041], ["In", "3a", 0, 0, 0.6022], ["S", "3a", 0, 0, 0.197], ["S", "3a", 0, 0, 0.2993], ["S", "3a", 0, 0, 0.41], ["S", "3a", 0, 0, 0.6927], ["S", "3a", 0, 0, 0.8034], ["S", "3a", 0, 0, 0.915]], "relaxed_in": "r²SCAN+rVV10", "starting_structure": "a calculated one, made by putting other elements into a structure from the Materials Project or the Crystallography Open Database and relaxing it with the learned potential PET-OMat"}, "ground_state": {"method": "r²SCAN+rVV10", "program": "our DFT code", "energy_above_hull_meV_per_atom": 42, "magnetic_order": "none"}, "notes_on_the_results": {"notes": ["Charges from +2 to 0 were calculated, in a supercell of 70 atoms whose images lie 10.5 Å apart. There, at one mean-value k-point, away from Γ, VASP relaxed nine defect structures with PBEsol, and then, with r²SCAN+rVV10, the best at each charge that the defect held. A relaxation stops, often at its first step in the second functional, once it is predicted to gain under 4 meV more in the first or 8 meV in the second, and that gain is counted. One that runs out of steps may have up to 50 meV left. The size correction (after Kumagai and Oba) uses a static permittivity taken as 10 to 63 by axis. In our DFT code's perturbation theory with r²SCAN a polar vibration is too near zero in frequency to fix the permittivity, and that vibration is taken as real and very soft. Of three sites it is on the one that is lowest at a charge of +2, by 0.59 and 0.63 eV in PBEsol. Its other charges were started only there, and on another site its levels may differ. Of the six sites that S has, only three were calculated.", "VASP then ran HSE06 on two of the defect's structures and on the perfect cell, with the atoms held. Those are the states that were stable in r²SCAN or might become so, and the hybrid hasn't tested any other charge. The valence-band top is the perfect cell's highest level, moved by r²SCAN's step from its k-point to the true top, and the gap of 1.5 eV is HSE06's by our DFT code. These values leave out spin–orbit coupling, which narrows the ground state's gap by 0.59 eV.", "As the Fermi level rises through the gap, the defect's charge seems to go from +2 to 0. (+2/0) isn't settled: at a charge of +1, the search for a trapped electron found only one that has at most a quarter of its orbital on any one atom, and whose depth this method can't give. Such a carrier can still be a small polaron that one atom shares with its neighbours. By r²SCAN or r²SCAN+rVV10, with the self-interaction taken out, most that we examined had over two thirds of their orbital on seven atoms. Whatever that state's energy, the charges +2 and 0 cross 1.05 eV above the valence-band top and 0.41 eV below the conduction-band bottom. The charge of 0 may not be stable at all, since the state at a charge of +1 may lie lower. No negative state was found to be stable in the gap.", "Counting from the valence-band top, the study from r²SCAN+rVV10's energies, in the same gap, has (+2/0) unsettled at 0.97 eV. Not all of that study's levels are settled.", "At a charge of +2, its 3 nearest Bi (at first 2.72 Å away) move about 0.1 Å outwards. At a charge of 0, its 3 nearest Bi (at first 2.72 Å away) move about 0.15 Å inwards.", "No run was made at a negative charge, since the search stops where PBEsol shows no level of the defect's own for more electrons, so such a state isn't ruled out.", "The remaining notes are on the crystal's structure and ground state.", "The crystal's relaxation moved far from the starting structure."]}, "run_times": {"this_property": ["Our DFT code, r²SCAN single point, 2 runs (10 atoms): 7 s (49 k-points) and 13 s (196 k-points) on 4 vCPUs (AMD EPYC).", "Our DFT code, r²SCAN single point with band energies, 3 runs (10 atoms, 49 k-points): from 7 s (bands at 6 k-points) to 22 s (bands at 42 k-points) on 4 vCPUs (AMD EPYC), summing to 39 s.", "Our DFT code, HSE06 single point with band energies (10 atoms, 64 k-points, bands at 4 k-points): 2.5 min on 16 vCPUs (Intel Xeon).", "Our DFT code, r²SCAN single point with band energies (10 atoms, 100 k-points, bands at 4 k-points): 30 s on 4 vCPUs (AMD EPYC 7R43).", "Our DFT code, r²SCAN DFPT Γ-point phonons, permittivity and Born charges with their ground state (10 atoms, 121 k-points, further k-points of its own for the field's response): 45 s on 16 vCPUs (AMD EPYC).", "pydefect, finite-size charge corrections, 15 runs: 2 to 8 s each on 4 vCPUs (AMD EPYC), summing to 53 s.", "Its runs, timed or not, include those on the perfect crystal, and the semilocal search for the defect's structures."]}}